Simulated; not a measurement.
{"reaction": "TeEt2 → TeEt + Et", "what": "Loss of Et from diethyltellurium as a radical, in the gas", "ligands": {"Et": "ethyl"}, "about": "Each species is calculated as one uncharged molecule in vacuum, in its lowest form found, whatever its form in a real solid, liquid or vapour. Molecules are chosen to fill series, and some have never been made.", "series": ["Loss of Et from MEt2 as a radical, in the gas", "Loss of X from TeX2 as a radical, in the gas", "Loss of Et from TeEtZ as a radical, in the gas"], "method": {"program": "The DFT code, in Gaussian basis sets, with all electrons and scalar relativity (X2C).", "structures": "Shapes, conformers and spins were searched with the learned potential OrbMol-v2. The lowest few of each spin were then relaxed in PBE0-D3(BJ), which also gave the harmonic vibrations. That used x2c-TZVPPall on C and H, and the energies' basis on other atoms.", "energies": "Single points on those structures, each with a search for lower electronic states, in x2c-TZVPPall (quadruple zeta from K on) with added diffuse functions, and with no counterpoise correction. Open shells are unrestricted, and so is a singlet where that lowers it. Each species has the spin that is lowest in ωB97M-V, which is the main method. ωB97M(2) is a double hybrid.", "CCSD(T)": "On restricted Hartree–Fock orbitals, in x2c-TZVPPall, plus MP2's change on going to x2c-QZVPPall with added diffuse functions. Hf to Hg instead have cc-pwCVTZ-PP and cc-pwCVQZ-PP, with core potentials. The valence is correlated, with any shells just under it, and the rest is frozen. It isn't extrapolated to a complete basis.", "thermal_terms": "An ideal gas at 1 bar, of rigid rotors with PBE0-D3(BJ)'s unscaled harmonic vibrations. The entropy of modes under about 100 cm⁻¹ is damped by Grimme's formula. Only one conformer counts, so entropies and free energies of floppy molecules are rough. All the methods share these terms, and the spin–orbit shift.", "charges_and_bond_orders": "Intrinsic charges and spin populations come from the DFT code's own form of intrinsic atomic orbitals, and bond orders are Wiberg–Mayer indices in similar orbitals.", "spin_orbit_coupling": "Its shift is that of self-consistent two-component PBE0, in a triple-zeta basis with spin–orbit core potentials on heavy atoms. A light degenerate radical has its first-order lowering instead, and a free F, Cl or Br atom has its hydride's shift plus that lowering (an atom's from the DFT code's built-in PBE atom)."}, "check_against_measurements": "On 36 measured main-group bond enthalpies (nearly all to H, halogens or alkyls, and none of them to Ga or In), ωB97M-V is off by a mean of 10 kJ/mol (3.1%), and passes the marks that were set beforehand. Its changes between like molecules are 18% off, and 40 of the 40 clear ones have the right sign. The other methods' mean errors are PBE0-D3(BJ) 4.7% on 39, r²SCAN-D4 5.4% on 39, ωB97M(2) 3.3%, CCSD(T) 3.3% on 38. Cases that the two ωB97M functionals were probably fitted to don't count for those.", "check_of_the_search": "Of 139 random reactions that were searched again, with 2.5 times the effort and other random starts, 0 of 263 species and 2 of 32 saddles came out over 4 kJ/mol lower. The largest fall in a barrier was 41 kJ/mol (13%). The reaction enthalpies moved by a mean of 0.1 kJ/mol (0.04%). That leaves out 1 whose repeat hadn't ended.", "products_less_reactants": {"enthalpy_at_298_K_kJ_per_mol": {"ωB97M-V": 210.4, "PBE0-D3(BJ)": 209.5, "r²SCAN-D4": 192.7, "ωB97M(2)": 221.5, "CCSD(T)": 218.5}, "agreement": "The 5 values agree on its sign. They span 29 kJ/mol, or 14% of ωB97M-V's.", "its_parts_kJ_per_mol": {"ωB97M-V electronic energy": 247.5, "spin–orbit shift": -22.0, "PBE0-D3(BJ) zero-point energy": -18.8, "heating to 298 K": 3.6}, "PBE0-D3(BJ)_entropy_at_298_K_J_per_mol_K": 188, "ωB97M-V_Gibbs_energy_at_1_bar_kJ_per_mol": {"298 K": 154, "500 K": 115, "700 K": 76}, "D3(BJ)_dispersion's_part_of_PBE0's_value_kJ_per_mol": 12.5}, "the_broken_bond_in_PBE0-D3(BJ)": {"ligand": "Et", "distances_Å": {"Te–C": 2.15}, "bond_order": 0.97, "relaxed_force_constant_N_per_m": 205, "ligand's_intrinsic_charge_e": -0.12, "ligand's_Bader_charge_e": -0.19, "electronic_energy_to_part_the_unrelaxed_fragments_kJ_per_mol": 274, "their_relaxation_afterwards_kJ_per_mol": {"the rest": 0, "the ligand": -28}}, "ceilings_on_the_rate": {"method": "A rough ceiling, as no path was searched: the equilibrium constant, times the rate at which the two products would rejoin if every collision of hard spheres 5 Å across did so, and at most kT/h. A barrier to rejoining, a change of spin or the need to line up makes the real rate lower, perhaps by powers of ten. It's the forward rate alone, in the high-pressure limit, so a small molecule at a reactor's pressure can be far slower, and a surface far faster. The rates aren't checked against measurements, and an error of 10 kJ/mol changes one 8-fold at 300 °C. The methods share their entropies, whose error can be tenfold too, and isn't in the spread.", "200 °C": {"log10_of_the_rate_per_s": {"ωB97M-V": -3.4, "PBE0-D3(BJ)": -3.3, "r²SCAN-D4": -1.4, "ωB97M(2)": -4.6, "CCSD(T)": -4.3}, "spread_across_methods_in_powers_of_ten": 3.2, "in_ωB97M-V": {"set_by": "the products' parting", "ΔH_kJ_per_mol": 210, "log10_of_the_prefactor_of_exp(−ΔH/RT)_per_s": 19.8}}, "300 °C": {"log10_of_the_rate_per_s": {"ωB97M-V": 0.7, "PBE0-D3(BJ)": 0.8, "r²SCAN-D4": 2.3, "ωB97M(2)": -0.3, "CCSD(T)": -0.1}, "spread_across_methods_in_powers_of_ten": 2.6, "in_ωB97M-V": {"set_by": "the products' parting", "ΔH_kJ_per_mol": 209, "log10_of_the_prefactor_of_exp(−ΔH/RT)_per_s": 19.8}}, "400 °C": {"log10_of_the_rate_per_s": {"ωB97M-V": 3.5, "PBE0-D3(BJ)": 3.6, "r²SCAN-D4": 4.9, "ωB97M(2)": 2.7, "CCSD(T)": 2.9}, "spread_across_methods_in_powers_of_ten": 2.2, "in_ωB97M-V": {"set_by": "the products' parting", "ΔH_kJ_per_mol": 209, "log10_of_the_prefactor_of_exp(−ΔH/RT)_per_s": 19.7}}}, "species": [{"species": "TeEt2", "name": "diethyltellurium", "formula": "C4H10Te", "spin": "singlet", "starts_relaxed": {"by the learned potential": 32, "by DFT, until clearly higher": 3}, "in_PBE0-D3(BJ)": {"bonds_to_the_centre": [{"ligand": "Et", "count": 2, "distances_Å": {"Te–C": 2.149}, "bond_order": 0.97, "relaxed_force_constant_N_per_m": 206, "ligand's_intrinsic_charge_e": -0.12}], "angles_degrees": {"C–Te–C": [96]}, "centre's_charge_e": {"intrinsic": 0.24, "Bader": 0.38}, "dipole_moment_D": 1.59, "highest_filled_level_eV": -5.64, "orbital_gap_eV": 5.2, "zero_point_energy_kJ_per_mol": 343.7, "entropy_at_298_K_J_per_mol_K": 370, "strongest_harmonic_infrared_bands_[cm⁻¹,km/mol]": [[1223, 36], [1235, 20], [3038, 70], [3107, 48], [3144, 29]], "atoms_Å": "Te 0.000 0.000 0.000; C 0.760 -2.599 1.488; C 0.624 -1.112 1.730; H -0.179 -3.032 1.142; H 1.056 -3.114 2.407; H 1.522 -2.815 0.736; H 1.555 -0.668 2.082; H -0.142 -0.894 2.475; C 3.015 -0.188 -0.665; C 1.666 -0.574 -1.232; H 3.084 0.888 -0.504; H 3.204 -0.679 0.292; H 3.818 -0.484 -1.346; H 1.472 -0.075 -2.183; H 1.588 -1.647 -1.406"}}, {"species": "TeEt", "name": "ethyltellurium", "formula": "C2H5Te", "spin": "doublet", "⟨S²⟩_in_ωB97M-V": 0.753, "starts_relaxed": {"by the learned potential": 16, "by DFT, until clearly higher": 3}, "in_PBE0-D3(BJ)": {"bonds_to_the_centre": [{"ligand": "Et", "count": 1, "distances_Å": {"Te–C": 2.147}, "bond_order": 1.0, "relaxed_force_constant_N_per_m": 203, "ligand's_intrinsic_charge_e": -0.09}], "centre's_charge_e": {"intrinsic": 0.09, "Bader": 0.16}, "centre's_intrinsic_spin_population": 1.01, "dipole_moment_D": 1.5, "highest_filled_level_eV": -5.89, "orbital_gap_eV": 2.21, "zero_point_energy_kJ_per_mol": 169.1, "entropy_at_298_K_J_per_mol_K": 303, "strongest_harmonic_infrared_bands_[cm⁻¹,km/mol]": [[1220, 38], [1478, 11], [3039, 35], [3113, 14], [3140, 15]], "atoms_Å": "Te 0.000 0.000 0.000; C -0.266 -1.682 -2.594; C -0.290 -0.249 -2.113; H -1.049 -2.274 -2.119; H 0.689 -2.160 -2.372; H -0.420 -1.724 -3.677; H -1.240 0.245 -2.326; H 0.489 0.358 -2.577"}}, {"species": "Et", "name": "ethyl radical", "formula": "C2H5", "smiles": "[CH2]C", "spin": "doublet", "⟨S²⟩_in_ωB97M-V": 0.753}], "run_times": ["search over shapes, conformers and spins, with the learned potential OrbMol-v2, 3 runs (7 to 15 atoms): 14 to 66 s each on 4 vCPUs (AMD EPYC, Intel Xeon).", "PBE0-D3(BJ) relaxations and vibrations, in the DFT code (15 atoms): 143 s on 8 vCPUs (AMD EPYC).", "single points in four functionals, with PBE0's charges and bond orders, in the DFT code (15 atoms): 73 s on 8 vCPUs (AMD EPYC).", "PBE0-D3(BJ) relaxations and vibrations, in the DFT code, 2 runs (7 to 8 atoms): 20 to 332 s each on 4 vCPUs (AMD EPYC).", "single points in four functionals, with PBE0's charges and bond orders, in the DFT code, 2 runs (7 to 8 atoms): 19 to 122 s each on 4 vCPUs (AMD EPYC).", "PBE0 single points without and with spin–orbit coupling, in the DFT code, 3 runs (7 to 15 atoms): 6 to 45 s each on 4 vCPUs (AMD EPYC).", "CCSD(T) in a triple-zeta basis, and MP2 in a quadruple-zeta one, in the DFT code (15 atoms): 90 s on 16 vCPUs (AMD EPYC).", "CCSD(T) in a triple-zeta basis, and MP2 in a quadruple-zeta one, in the DFT code (8 atoms): 101 s on 8 vCPUs (AMD EPYC).", "CCSD(T) in a triple-zeta basis, and MP2 in a quadruple-zeta one, in the DFT code (7 atoms): 9 s on 4 vCPUs (AMD EPYC).", "PBE0-D3(BJ) single points of the two unrelaxed fragments, in the DFT code (8 atoms): 14 s on 4 vCPUs (AMD EPYC)."]}